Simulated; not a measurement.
{"formula": "Fe3Rh2Pt3", "space_group": "Immm", "property": "band gap", "method": {"name": "HSE06, without phonons or spin–orbit coupling", "program": "dft", "known_error": "In our tests HSE06 closed several narrow gaps, of up to 0.3 eV, and an optical one of 0.75 eV. A zero can also be false where the real crystal has a lower symmetry."}, "notes": ["The remaining notes are on the crystal's structure and ground state.", "r²SCAN puts the magnetic metals Cr, Fe and Co too low in energy beside many of their compounds, so one that has been made can seem unstable, most of all where that element is among its competing phases.", "r²SCAN can give a metal moments that are too large, or that the real one lacks, and can choose the wrong order."], "structure": {"cell": {"a": 3.704, "b": 3.905, "c": 15.503}, "sites": [["Fe", "2a", 0, 0, 0], ["Fe", "4j", 0.5, 0, 0.3686], ["Rh", "4i", 0, 0, 0.2531], ["Pt", "2c", 0.5, 0.5, 0], ["Pt", "4j", 0.5, 0, 0.1227]], "relaxed_in": "r²SCAN", "starting_structure": "a calculated one from the Alexandria database"}, "values": {"band_gap_eV": 0.0}, "ground_state": {"method": "r²SCAN", "program": "dft", "energy_above_hull_meV_per_atom": 39, "band_gap_eV": 0.0, "band_gap_with_spin_orbit_eV": 0.0, "magnetic_order": "ferromagnetic"}, "notes_on_the_results": {"notes": ["Neither spin has a gap at the Fermi level in HSE06."]}, "run_times": {"this_property": ["HSE06 single point with band energies (8 atoms, 144 k-points, bands at 11 k-points, spin-polarised): 63 s on 16 vCPUs (AMD EPYC).", "HSE06 single point (8 atoms, 144 k-points, spin-polarised): 38 s on 16 vCPUs (AMD EPYC).", "Together these used 27 vCPU-minutes."]}}